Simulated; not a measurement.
{"formula": "CaPdSn3", "space_group": "I4mm", "property": "plasma frequency and Fermi velocity", "method": {"name": "r²SCAN", "program": "The DFT code and BoltzTraP2 26.3.1", "known_error": "In our tests on 28 metals, its plasma frequencies missed the measured ones by 13% in the median and were mostly too high, most of all in the magnets Fe and FeSn, at 1.7 and 2.6 times the measured."}, "notes": ["BoltzTraP2 interpolated the bands from 990 irreducible k-points. The sums over the Fermi surface are at 300 K, without spin–orbit coupling. The plasma frequency is Drude's, unscreened. All electrons are taken to have one mean free path λ, which isn't calculated. Correlations that make electrons heavier are left out.", "The remaining notes are on the crystal's structure and ground state.", "r²SCAN puts grey tin, the reference for Sn, about 0.1 eV per atom too far below white tin, the metal (against the real difference in Mehl et al., arXiv:2010.07168). So a metal's formation energy can be about 0.1 eV too high for each Sn atom, as our fit to measured intermetallics also finds, with a wide scatter. That changes its energy above the hull only where elemental Sn is a competing phase."], "structure": {"cell": {"a": 4.703, "c": 11.547}, "sites": [["Ca", "2a", 0, 0, 0], ["Pd", "2a", 0, 0, 0.3684], ["Sn", "2a", 0, 0, 0.5914], ["Sn", "4b", 0, 0.5, 0.2574]], "relaxed_in": "r²SCAN", "starting_structure": "a guess, made by putting other elements into another crystal's structure, and relaxing or resizing it with learned potentials"}, "values": {"plasma_frequency_eV": 4.04, "rms_fermi_velocity_1e5_m_per_s": 7.57, "resistivity_times_mean_free_path_1e-16_ohm_m2": 24.6, "lowest_plasma_frequency_eV": 3.61, "highest_plasma_frequency_eV": 4.24, "resistivity_times_mean_free_path_along_best_axis_1e-16_ohm_m2": 23.2, "resistivity_times_mean_free_path_along_worst_axis_1e-16_ohm_m2": 27.8}, "ground_state": {"method": "r²SCAN", "program": "dft", "energy_above_hull_meV_per_atom": 62, "magnetic_order": "none"}, "notes_on_the_results": {"notes": ["The plasma frequency is 4.24 eV in the ab plane and 3.61 along c, with a root mean square of 4.04. On their own k-mesh, these sums have 0.28 states per eV and atom at the Fermi level.", "The resistivity times λ is 23.2 × 10⁻¹⁶ Ω m² in the ab plane and 27.8 along c, with a harmonic mean of 24.6."]}, "run_times": {"this_property": ["r²SCAN single point with band energies, 5 runs (5 atoms, 400 k-points): from 14 s (bands at 65 k-points) to 44 s (bands at 320 k-points) on 4 vCPUs, summing to 2.4 min.", "r²SCAN single point with band energies, 2 runs (5 atoms, 400 k-points): 11 s (bands at 387 k-points) and 17 s (bands at 990 k-points) on 16 vCPUs (AMD EPYC).", "BoltzTraP2, band interpolation and Boltzmann transport, 4 runs (5 atoms, 4 bands): from 7 s (65 irreducible k-points) to 14 s (990 irreducible k-points) on 4 vCPUs (AMD EPYC), summing to 35 s.", "Together these used 20 vCPU-minutes."]}}